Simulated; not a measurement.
{"formula": "SrIrCuGe2", "space_group": "I-4m2", "property": "Mössbauer parameters", "of": {"nucleus": "193Ir"}, "method": {"name": "r²SCAN", "program": "dft", "known_error": "These runs use's own PAW data, which differ from the ground state's."}, "notes": ["Spin–orbit coupling is left out, which can move the gradients at and beside Ir. In our tests it moved some heavy elements' by next to nothing, and Bi's in Bi₂Se₃ by over half."], "values": {"sites": {"Ir": {"isomer_shift_mm_per_s": -0.01, "quadrupole_splitting_mm_per_s": -1.83, "Vzz_1e21_V_per_m2": -11.9, "asymmetry": 0, "Vzz_axis": "along c"}}}, "structure": {"cell": {"a": 4.206, "c": 10.722}, "sites": [["Sr", "2a", 0, 0, 0], ["Ir", "2c", 0, 0.5, 0.25], ["Cu", "2d", 0, 0.5, 0.75], ["Ge", "4e", 0, 0, 0.3692]], "relaxed_in": "r²SCAN", "starting_structure": "a calculated one from the Alexandria database"}, "ground_state": {"method": "r²SCAN", "program": "dft", "energy_above_hull_meV_per_atom": 86, "magnetic_order": "none"}, "notes_on_the_results": {"notes": ["The parameters are for atoms at rest. Velocities are for the γ ray of 73 keV. The splitting has the sign of eQVzz, for the ground level's tabulated quadrupole moment Q of +751 mb (Stone, IAEA, INDC(NDS)-0833, 2021).", "By Löwdin's projections in the DFT code, Ir's d orbitals hold 8.13 electrons, and dxy + dx²−y² − (dxz + dyz)/2 − dz² is −0.12, with z along the axis of Vzz. These counts move charge from anions to cations, so they compare only between sites with like neighbours, and to about 0.03 electron. A positive imbalance makes Vzz more positive, but uneven p orbitals, which aren't counted, often outweigh it.", "The isomer shift is against Ir metal, from the density at the nucleus by a straight line that is fitted to the measured shifts of 7 sites. So few sites make the known error itself unsure, and five of them are complex ions, which we calculated in salts of our own choice."]}, "run_times": {"this_property": ["r²SCAN single point with electric field gradients (5 atoms, 4,000 k-points): 68 s on 4 vCPUs (Intel Xeon).", "r²SCAN single point with electric field gradients on a coarser k-mesh as a check (5 atoms, 1,944 k-points): 14 s on 4 vCPUs (Intel Xeon).", "r²SCAN single point (5 atoms, 864 k-points): 18 s on 4 vCPUs (Intel Xeon).", "Together these used 6.7 vCPU-minutes."]}}